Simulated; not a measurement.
{"formula": "YNiCuSn", "space_group": "F-43m", "property": "Mössbauer parameters", "of": {"nucleus": "119Sn"}, "method": {"name": "r²SCAN", "program": "dft", "known_error": "In our tests its isomer shifts missed 27 measured ones by 0.12 mm/s on average, and its splittings were typically a quarter off, and too large for tin(II)."}, "notes": ["The parameters are for atoms at rest. Velocities are for the γ ray of 23.87 keV.", "The isomer shift is against CaSnO₃ or SnO₂, from the density at the nucleus by a straight line that is fitted to the measured shifts of 27 sites. How well it ranks similar crystals hasn't been tested.", "The values leave out spin–orbit coupling."], "structure": {"cell": {"a": 6.51}, "sites": [["Y", "4a", 0, 0, 0], ["Ni", "4c", 0.25, 0.25, 0.25], ["Cu", "4d", 0.75, 0.75, 0.75], ["Sn", "4b", 0.5, 0.5, 0.5]], "relaxed_in": "r²SCAN", "starting_structure": "a calculated one from the Open Quantum Materials Database"}, "values": {"sites": {"Sn": {"isomer_shift_mm_per_s": 1.43, "quadrupole_splitting_mm_per_s": 0}}}, "ground_state": {"method": "r²SCAN", "program": "dft", "energy_above_hull_meV_per_atom": 122, "magnetic_order": "none"}, "notes_on_the_results": {"notes": ["By Löwdin's projections, Sn's valence shell holds 1.33 s and 3.28 p electrons. These counts move charge from anions to cations, so they compare only between sites with like neighbours, and to about 0.03 electron. In a few test crystals an s electron was worth about +3.6 mm/s of shift, and a p electron −0.4."]}, "run_times": {"this_property": ["r²SCAN single point with electric field gradients, 2 runs (4 atoms): 16 s (18×18×18 k-mesh) and 39 s (24×24×24 k-mesh) on 4 vCPUs.", "r²SCAN single point (4 atoms, 15×15×15 k-mesh): 17 s on 4 vCPUs (Intel Xeon).", "Together these used 4.8 vCPU-minutes."]}}